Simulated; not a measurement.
{"formula": "CrMn2CoN", "space_group": "P4/mmm", "property": "relaxed structure and formation energy", "method": {"name": "r²SCAN", "program": "dft", "known_error": "On magnetic metals in our tests, it missed measured formation enthalpies by 0.08 eV per atom and volumes by 2% on average. Its competing phases and elements may have used any of our builds. Put on one zero, their energies agreed within 0.13 meV per atom in nine of ten, but about one magnetic run in fifty ended in another state."}, "notes": ["A learned potential took the relaxation's first steps, and DFT finished it. No distortion of lower symmetry was looked for, except any that an order of spins or orbitals brings, so the crystal may be unstable against one.", "The hull is built from a list of measured and predicted phases of these elements, in the same method. Most of those were relaxed by a learned potential and then loosely by DFT, which in a few left the potential's cell as it was.", "In our tests the cohesive energies of 22 transition metals missed by 0.4 eV per atom on average, and a compound carries its elements' errors in proportion.", "The states at the Fermi level are averaged over about 0.1 eV.", "Our list of phases has no other structure of this formula, so none was compared.", "r²SCAN can give a metal moments that are too large, or that the real one lacks, and can choose the wrong order.", "r²SCAN's large moments on Mn made several metals' volumes over 5% too large in our tests."], "values": {"formation_energy_eV_per_atom": -0.258, "energy_above_hull_meV_per_atom": 223, "cohesive_energy_eV_per_atom": 4.15, "band_gap_eV": 0.0, "states_at_fermi_level_per_eV_per_atom": 0.5, "unenhanced_sommerfeld_coefficient_mJ_per_K2_per_mol_of_atoms": 1.17, "density_g_per_cm3": 6.43, "volume_Å3_per_atom": 12.12, "magnetic_order": "ferrimagnetic", "kind_of_order_is_decided_in_this_method": true, "net_moment_μB_per_formula_unit": 5.96, "dimensions_of_bonding": 3, "is_polar": false, "nearest_neighbours_Å": {"Cr–N": 1.94, "Mn–N": 1.98, "Mn–Co": 2.77}, "neighbours": {"Cr": "2 N at 1.94 Å (180° apart), 8 Mn at 2.77 Å and 4 Co at 2.79 Å", "Mn": "2 N at 1.98 Å (180° apart), 4 Cr at 2.77 Å, 4 Co at 2.77 Å and 4 Mn at 2.79 Å", "Co": "8 Mn at 2.77 Å and 4 Cr at 2.79 Å [cuboctahedron]", "N": "2 Cr at 1.94 Å and 4 Mn at 1.98 Å [NCr₂Mn₄ octahedron]"}, "shortest_distances_of_other_pairs_Å": {"Cr–Cr": 3.88, "Co–Co": 3.88}, "lowest_mixture_of_other_formulas": [{"formula": "Mn2Co", "space_group": "I4/mmm", "share_of_atoms": 0.6, "formation_energy_eV_per_atom": -0.227, "structure_is_from": "our own calculations"}, {"formula": "CrN", "space_group": "Fm-3m", "share_of_atoms": 0.4, "formation_energy_eV_per_atom": -0.862, "structure_is_from": "the Materials Project"}], "energy_above_that_mixture_meV_per_atom": 223}, "structure": {"cell": {"a": 3.951, "c": 3.882}, "sites": [["Cr", "1a", 0, 0, 0], ["Mn", "2e", 0, 0.5, 0.5], ["Co", "1c", 0.5, 0.5, 0], ["N", "1b", 0, 0, 0.5]], "relaxed_in": "r²SCAN", "before_relaxation": {"source": "a calculated one from the Alexandria database", "space_group": "P4/mmm", "cell": {"a": 3.767, "c": 3.819}, "sites": [["Cr", "1a", 0, 0, 0], ["Mn", "2e", 0, 0.5, 0.5], ["Co", "1c", 0.5, 0.5, 0], ["N", "1b", 0, 0, 0.5]]}}, "notes_on_the_results": {"notes": ["The formation energy is relative to antiferromagnetic bcc Cr, antiferromagnetic δ-Mn (lower in r²SCAN than its usual form), ferromagnetic fcc Co (lower in r²SCAN than its usual form) and N₂ molecules."]}, "run_times": {"relaxation_and_ground_state": ["The learned potential PET-OMat, first guess at the structure, which DFT may not use (5 atoms): 7 s on 4 vCPUs (Intel Xeon).", "r²SCAN single point, 22 runs (spin-polarised): from 10 s (5 atoms, 180 k-points) to 34 s (5 atoms, 1,458 k-points) on 4 vCPUs (Intel Xeon), summing to 6.3 min.", "r²SCAN single point, 2 runs (10 atoms, 7×7×7 k-mesh, spin-polarised, light settings): 7 to 11 s each on 16 vCPUs.", "r²SCAN relaxation, 2 runs (5 atoms, spin-polarised): 30 s (600 k-points, 5 steps) and 34 s (686 k-points, 8 steps) on 4 vCPUs (Intel Xeon).", "r²SCAN relaxation, 6 runs (spin-polarised): from 7 s (5 atoms, 1,458 k-points, 4 steps) to 41 s (10 atoms, 7×7×7 k-mesh, 8 steps) on 16 vCPUs, summing to 2.1 min.", "r²SCAN single point with band energies (5 atoms, 1,458 k-points, bands at 326 k-points, spin-polarised): 21 s on 16 vCPUs (Intel Xeon).", "Together these used 74 vCPU-minutes."]}}